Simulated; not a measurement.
{"material": "ScIr₂ on AlSb(001)", "family": "metallic compounds on III–V and II–VI semiconductors", "design": {"semiconductor": "AlSb", "face": "(001)", "contact": "ScIr2"}, "name": "ScIr₂ on AlSb(001)", "semiconductor": "AlSb", "semiconductor_face": "(001)", "contact": "ScIr2", "contact_structure": "relaxed from COD 2310175", "contact_space_group": "Fd-3m", "spin": "none, so any magnetic order is left out", "terminating_element": null, "segregated_element": null, "method": "Periodic cells of alternating semiconductor and contact, each with two interfaces and its own orientation of the contact, which takes the strain. The learned potential PET-MAD chose each cell's endings and arrangement. Our DFT code then relaxed all but the semiconductor's middle in r²SCAN (PAW, 480 eV). A barrier joins r²SCAN's Fermi level to the bulk's HSE06 band edges through the electrostatic potential in that middle, with spin–orbit coupling in the valence edge. It and the interface energy are means of the cell's two interfaces. The interface energy is against the bulk semiconductor and the strained contact, whose strain energy is the learned potential's, at the chemical potentials given, and against the pure element for any added atoms. A relaxation has settled once its forces are under 0.12 eV/Å and the next step promises under 0.03 eV, or once they are under 0.35 eV/Å and two steps have gained under 0.03 eV.", "check_against_measurements": {"summary": "This method failed its comparison with measurements on such contacts. Against 47 published barriers of cleanly laid contacts on III–V crystals, nearly all pure metals and two on an antimony-covered face, it was 0.30 eV off (root mean square), and 0.19 eV too low on average. The difference between two contacts on one crystal was 0.22 eV off, which is worse than the 0.17 eV of predicting none, though the difference between two semiconductors under one metal did beat that. These compounds, the ordered alloys and interface energies are unchecked. So these values are this method's, and aren't known to be a real contact's.", "properties": {}}, "notes": ["every interface is clean and at 0 K; the search lets the outer 3 to 4 Å of each crystal mix, which for a reactive metal can take up most or all of the contact, as that may be only 11 Å thick", "the search is short and can miss the lowest arrangement, and the barriers have no image lowering or band bending", "the k-mesh is shifted to leave out the zone's centre, so states at a band's very edge aren't sampled; a negative barrier means that the Fermi level lies in the band, and its size is rough", "VASP supplied the band edges' small steps from the k-mesh to the true extrema, and the spin–orbit shift"], "caution": "Some of these results are doubtful; see the notes after them.", "electron_barrier_eV": 0.84, "hole_barrier_eV": 0.73, "hse06_band_gap_eV": 1.57, "interface_energy_J_per_m2": 0.41, "values_are": "means over the cells", "cells_without_a_result": 0, "barrier_standard_error_eV": 0.1, "barrier_standard_error_is": "from the 0.14 eV by which such a contact's cells usually scatter", "chemical_potentials_against_the_elements_eV": {"Al": -0.27, "Sb": -0.27, "Sc": -1.24, "Ir": -0.62}, "cells": [{"contact_face": "(110)", "contact_strains_percent": [2.9, -3.0], "area_angstrom2": 114.6, "formula": "Al48Ir66Sb48Sc38", "electron_barrier_eV": 0.77, "hole_barrier_eV": 0.8, "interface_energy_J_per_m2": 0.35, "rough_electron_barriers_at_the_semiconductors_upper_and_lower_faces_from_the_field_in_its_middle_eV": [0.89, 0.65], "k_mesh": [4, 2, 1], "largest_force_eV_per_angstrom": 0.113, "relaxation_settled": true, "thickest_mixed_layer_angstrom": 2.0, "contact_atoms": 104, "contact_atoms_over_3.6_angstrom_from_the_semiconductors": 64, "structure_from_the_learned_potential": {"lattice_angstrom": [[8.74, 0.0, 0.0], [0.0, 13.11, 0.0], [-0.851, -0.118, 38.737]], "species": ["Sc", "Sc", "Sc", "Sc", "Sc", "Sc", "Ir", "Ir", "Ir", "Ir", "Ir", "Ir", "Ir", "Ir", "Ir", "Ir", "Ir", "Ir", "Sc", "Sc", "Sc", "Sc", "Ir", "Sc", "Ir", "Ir", "Sc", "Al", "Ir", "Ir", "Al", "Al", "Al", "Al", "Al", "Sc", "Ir", "Sb", "Sb", "Sb", "Sb", "Sb", "Sb", "Al", "Al", "Al", "Al", "Al", "Al", "Sb", "Sb", "Sb", "Sb", "Sb", "Sb", "Al", "Al", "Al", "Al", "Al", "Al", "Sb", "Sb", "Sb", "Sb", "Sb", "Sb", "Al", "Al", "Al", "Al", "Al", "Al", "Sb", "Sb", "Sb", "Sb", "Sb", "Sb", "Al", "Al", "Al", "Al", "Al", "Al", "Sb", "Sb", "Sb", "Sb", "Sb", "Sb", "Al", "Al", "Al", "Al", "Al", "Al", "Sb", "Sb", "Sb", "Sb", "Sb", "Sb", "Al", "Al", "Al", "Al", "Al", "Al", "Sb", "Sb", "Sb", "Sb", "Sb", "Sb", "Al", "Al", "Al", "Al", "Sc", "Al", "Al", "Sb", "Sb", "Sb", "Sb", "Sb", "Sb", "Ir", "Ir", "Ir", "Ir", "Ir", "Ir", "Sc", "Sc", "Sc", "Sc", "Sc", "Sc", "Ir", "Ir", "Ir", "Ir", "Ir", "Ir", "Ir", "Ir", "Ir", "Ir", "Ir", "Ir", "Sc", "Sc", "Sc", "Sc", "Sc", "Sc", "Ir", "Ir", "Ir", "Ir", "Ir", "Ir", "Ir", "Ir", "Ir", "Sc", "Sc", "Sc", "Sc", "Sc", "Sc", "Ir", "Ir", "Ir", "Ir", "Ir", "Ir", "Ir", "Ir", "Ir", "Ir", "Ir", "Ir", "Sc", "Sc", "Sc", "Sc", "Sc", "Sc", "Ir", "Ir", "Ir", "Ir", "Ir", "Ir", "Ir", "Ir", "Ir"], "cartesian_positions_angstrom": [[1.409, 12.616, -15.558], [4.462, 5.06, -15.597], [4.348, 8.274, -15.61], [7.331, 0.69, -15.578], [7.319, 3.941, -15.545], [1.465, 9.434, -15.613], [1.352, 4.504, -15.606], [4.309, 0.157, -15.58], [0.118, 6.901, -15.681], [7.189, 8.853, -15.585], [2.977, 2.459, -15.443], [5.901, 11.182, -15.456], [6.786, 6.629, -14.086], [3.634, 11.145, -14.09], [2.1, 6.531, -14.072], [8.134, 10.861, -14.033], [0.753, 2.472, -13.96], [5.046, 2.09, -13.819], [2.884, 0.498, -13.173], [5.875, 9.311, -13.199], [5.903, 12.657, -13.165], [3.008, 4.042, -13.15], [2.916, 8.872, -13.192], [0.016, 5.08, -13.101], [0.022, 0.107, -13.049], [4.448, 6.733, -13.104], [0.138, 8.378, -13.039], [7.319, 2.253, -12.847], [5.897, 4.392, -12.837], [1.504, 11.098, -12.105], [1.168, 2.173, -11.559], [3.905, 10.771, -11.601], [7.885, 11.111, -11.54], [2.455, 6.728, -11.554], [6.354, 6.651, -11.526], [4.774, 2.276, -11.121], [4.381, 8.44, -10.907], [1.766, 9.072, -10.326], [6.924, 8.917, -10.22], [2.097, 13.008, -10.25], [6.503, 0.043, -10.178], [2.269, 4.352, -10.12], [6.638, 4.348, -10.117], [4.33, 12.992, -8.559], [8.684, 0.082, -8.577], [4.37, 8.731, -8.56], [0.061, 4.347, -8.547], [4.465, 4.384, -8.469], [0.012, 8.796, -8.292], [4.364, 2.123, -7.014], [4.37, 6.576, -6.958], [4.36, 10.864, -6.966], [0.008, 2.208, -6.972], [0.019, 6.516, -6.963], [-0.006, 11.048, -6.933], [6.555, 10.925, -5.408], [6.555, 2.185, -5.408], [6.555, 6.555, -5.408], [2.185, 10.925, -5.408], [2.185, 2.185, -5.408], [2.185, 6.555, -5.408], [6.555, 0.0, -3.863], [6.555, 4.37, -3.863], [6.555, 8.74, -3.863], [2.185, 0.0, -3.863], [2.185, 4.37, -3.863], [2.185, 8.74, -3.863], [0.0, 8.74, -2.318], [0.0, 13.11, -2.318], [0.0, 4.37, -2.318], [4.37, 8.74, -2.318], [4.37, 13.11, -2.318], [4.37, 4.37, -2.318], [0.0, 10.925, -0.772], [0.0, 2.185, -0.772], [0.0, 6.555, -0.772], [4.37, 10.925, -0.772], [4.37, 2.185, -0.772], [4.37, 6.555, -0.772], [2.185, 6.555, 0.772], [2.185, 10.925, 0.772], [2.185, 2.185, 0.772], [6.555, 6.555, 0.772], [6.555, 10.925, 0.772], [6.555, 2.185, 0.772], [2.185, 8.74, 2.318], [2.185, 0.0, 2.318], [2.185, 4.37, 2.318], [6.555, 8.74, 2.318], [6.555, 0.0, 2.318], [6.555, 4.37, 2.318], [4.37, 4.37, 3.863], [4.37, 8.74, 3.863], [4.37, 13.11, 3.863], [0.0, 4.37, 3.863], [0.0, 8.74, 3.863], [0.0, 13.11, 3.863], [4.37, 6.555, 5.408], [4.37, 10.925, 5.408], [4.37, 2.185, 5.408], [0.0, 6.555, 5.408], [0.0, 10.925, 5.408], [0.0, 2.185, 5.408], [6.555, 2.179, 6.938], [6.547, 6.529, 6.915], [6.561, 10.952, 6.919], [2.185, 2.185, 6.954], [2.186, 6.697, 6.974], [2.179, 10.774, 6.967], [6.546, 8.739, 8.349], [6.68, 4.357, 8.445], [6.441, 0.01, 8.46], [2.345, 13.002, 8.516], [2.031, 4.471, 8.538], [2.165, 8.739, 8.742], [4.438, 4.536, 9.842], [8.692, 12.941, 9.854], [4.671, 9.151, 10.217], [8.394, 8.341, 10.244], [2.193, 2.172, 10.291], [4.585, 12.652, 10.456], [8.512, 4.828, 10.46], [7.635, 10.879, 11.35], [5.428, 6.609, 11.339], [8.362, 2.047, 11.467], [4.732, 2.345, 11.496], [1.85, 6.692, 11.494], [2.46, 10.804, 11.498], [5.079, 10.805, 12.044], [7.988, 6.661, 12.054], [2.24, 2.235, 12.863], [3.646, 13.054, 12.84], [0.661, 4.38, 12.864], [6.53, 8.721, 13.051], [6.682, 3.94, 13.14], [0.765, 12.7, 13.139], [6.404, 0.445, 13.17], [3.705, 8.35, 13.142], [3.549, 4.839, 13.161], [0.592, 9.165, 13.171], [7.11, 11.031, 14.069], [5.955, 6.397, 14.066], [1.233, 6.549, 14.161], [3.111, 10.879, 14.181], [0.106, 2.135, 14.243], [4.327, 2.007, 14.317], [0.73, 11.12, 15.307], [3.627, 6.724, 15.306], [6.606, 2.447, 15.492], [4.862, 4.365, 15.485], [2.007, 8.772, 15.494], [7.827, 0.046, 15.537], [5.087, 9.375, 15.53], [2.176, 0.591, 15.608], [7.971, 4.991, 15.595], [5.036, 12.537, 15.59], [2.088, 3.797, 15.581], [7.898, 8.144, 15.534], [1.471, 6.462, 16.732], [4.408, 2.124, 16.867], [7.274, 10.828, 16.69], [5.789, 6.508, 16.699], [8.763, 2.085, 16.847], [2.836, 10.893, 16.781], [8.018, 6.83, 18.038], [2.22, 2.48, 18.128], [5.092, 11.186, 18.044], [0.642, 9.353, 18.038], [3.562, 4.983, 18.071], [6.475, 0.604, 18.131], [3.568, 8.205, 18.02], [6.489, 3.821, 18.092], [0.646, 12.554, 18.066], [6.306, 8.771, 18.045], [0.504, 4.414, 18.101], [3.396, 0.034, 18.11], [5.82, 6.437, 19.308], [0.004, 2.139, 19.441], [2.908, 10.839, 19.375], [1.412, 6.481, 19.39], [4.294, 2.005, 19.55], [7.217, 10.816, 19.392], [3.661, 6.858, 20.557], [6.544, 2.451, 20.654], [0.702, 11.185, 20.597], [4.993, 9.34, 20.625], [7.918, 4.985, 20.629], [2.074, 0.584, 20.689], [7.93, 8.22, 20.578], [2.101, 3.818, 20.662], [4.99, 12.529, 20.667], [1.939, 8.781, 20.624], [4.854, 4.398, 20.612], [7.75, 0.028, 20.631], [1.529, 6.466, 21.977], [4.397, 2.243, 22.149], [7.26, 10.895, 22.014], [5.716, 6.422, 22.026], [8.623, 2.009, 22.127], [2.801, 10.833, 22.045]]}, "structure_relaxed_in_r2scan": {"lattice_angstrom": [[8.74, 0.0, 0.0], [0.0, 13.11, 0.0], [-0.837, -0.123, 38.782]], "species": ["Sc", "Sc", "Sc", "Sc", "Sc", "Sc", "Ir", "Ir", "Ir", "Ir", "Ir", "Ir", "Ir", "Ir", "Ir", "Ir", "Ir", "Ir", "Sc", "Sc", "Sc", "Sc", "Ir", "Sc", "Ir", "Ir", "Sc", "Al", "Ir", "Ir", "Al", "Al", "Al", "Al", "Al", "Sc", "Ir", "Sb", "Sb", "Sb", "Sb", "Sb", "Sb", "Al", "Al", "Al", "Al", "Al", "Al", "Sb", "Sb", "Sb", "Sb", "Sb", "Sb", "Al", "Al", "Al", "Al", "Al", "Al", "Sb", "Sb", "Sb", "Sb", "Sb", "Sb", "Al", "Al", "Al", "Al", "Al", "Al", "Sb", "Sb", "Sb", "Sb", "Sb", "Sb", "Al", "Al", "Al", "Al", "Al", "Al", "Sb", "Sb", "Sb", "Sb", "Sb", "Sb", "Al", "Al", "Al", "Al", "Al", "Al", "Sb", "Sb", "Sb", "Sb", "Sb", "Sb", "Al", "Al", "Al", "Al", "Al", "Al", "Sb", "Sb", "Sb", "Sb", "Sb", "Sb", "Al", "Al", "Al", "Al", "Sc", "Al", "Al", "Sb", "Sb", "Sb", "Sb", "Sb", "Sb", "Ir", "Ir", "Ir", "Ir", "Ir", "Ir", "Sc", "Sc", "Sc", "Sc", "Sc", "Sc", "Ir", "Ir", "Ir", "Ir", "Ir", "Ir", "Ir", "Ir", "Ir", "Ir", "Ir", "Ir", "Sc", "Sc", "Sc", "Sc", "Sc", "Sc", "Ir", "Ir", "Ir", "Ir", "Ir", "Ir", "Ir", "Ir", "Ir", "Sc", "Sc", "Sc", "Sc", "Sc", "Sc", "Ir", "Ir", "Ir", "Ir", "Ir", "Ir", "Ir", "Ir", "Ir", "Ir", "Ir", "Ir", "Sc", "Sc", "Sc", "Sc", "Sc", "Sc", "Ir", "Ir", "Ir", "Ir", "Ir", "Ir", "Ir", "Ir", "Ir"], "cartesian_positions_angstrom": [[1.422, 12.606, -15.623], [4.474, 5.03, -15.603], [4.376, 8.278, -15.623], [7.336, 0.652, -15.598], [7.32, 3.931, -15.586], [1.484, 9.388, -15.654], [1.461, 4.469, -15.631], [4.369, 0.123, -15.632], [0.087, 6.795, -15.733], [7.278, 8.833, -15.62], [2.975, 2.342, -15.437], [5.886, 11.111, -15.416], [6.839, 6.695, -14.03], [3.593, 11.154, -14.134], [2.027, 6.497, -14.068], [8.142, 10.825, -14.026], [0.773, 2.489, -13.963], [5.044, 2.052, -13.837], [2.869, 0.483, -13.194], [5.92, 9.303, -13.183], [5.91, 12.629, -13.159], [3.035, 4.016, -13.172], [2.924, 8.868, -13.262], [0.014, 5.055, -13.092], [-0.012, 0.102, -13.071], [4.432, 6.704, -13.177], [0.171, 8.358, -12.981], [7.335, 2.22, -12.898], [5.902, 4.359, -12.929], [1.492, 11.107, -12.065], [1.239, 2.17, -11.58], [3.885, 10.754, -11.64], [7.885, 11.123, -11.524], [2.497, 6.698, -11.589], [6.278, 6.624, -11.558], [4.795, 2.299, -11.186], [4.371, 8.426, -10.914], [1.763, 9.023, -10.36], [6.924, 8.89, -10.241], [2.08, 13.009, -10.223], [6.513, 0.073, -10.163], [2.226, 4.366, -10.107], [6.618, 4.378, -10.12], [4.322, 13.041, -8.568], [8.683, 0.07, -8.561], [4.326, 8.751, -8.57], [0.028, 4.368, -8.528], [4.451, 4.393, -8.491], [0.024, 8.786, -8.316], [4.365, 2.152, -6.995], [4.365, 6.583, -6.964], [4.36, 10.896, -6.974], [0.004, 2.206, -6.962], [0.011, 6.53, -6.943], [-0.009, 11.029, -6.93], [6.555, 10.925, -5.408], [6.555, 2.185, -5.408], [6.555, 6.555, -5.408], [2.185, 10.925, -5.408], [2.185, 2.185, -5.408], [2.185, 6.555, -5.408], [6.555, 0.0, -3.863], [6.555, 4.37, -3.863], [6.555, 8.74, -3.863], [2.185, 0.0, -3.863], [2.185, 4.37, -3.863], [2.185, 8.74, -3.863], [0.0, 8.74, -2.318], [0.0, 13.11, -2.318], [0.0, 4.37, -2.318], [4.37, 8.74, -2.318], [4.37, 13.11, -2.318], [4.37, 4.37, -2.318], [0.0, 10.925, -0.772], [0.0, 2.185, -0.772], [0.0, 6.555, -0.772], [4.37, 10.925, -0.772], [4.37, 2.185, -0.772], [4.37, 6.555, -0.772], [2.185, 6.555, 0.772], [2.185, 10.925, 0.772], [2.185, 2.185, 0.772], [6.555, 6.555, 0.772], [6.555, 10.925, 0.772], [6.555, 2.185, 0.772], [2.185, 8.74, 2.318], [2.185, 0.0, 2.318], [2.185, 4.37, 2.318], [6.555, 8.74, 2.318], [6.555, 0.0, 2.318], [6.555, 4.37, 2.318], [4.37, 4.37, 3.863], [4.37, 8.74, 3.863], [4.37, 13.11, 3.863], [0.0, 4.37, 3.863], [0.0, 8.74, 3.863], [0.0, 13.11, 3.863], [4.37, 6.555, 5.408], [4.37, 10.925, 5.408], [4.37, 2.185, 5.408], [0.0, 6.555, 5.408], [0.0, 10.925, 5.408], [0.0, 2.185, 5.408], [6.556, 2.18, 6.945], [6.543, 6.54, 6.928], [6.569, 10.941, 6.936], [2.187, 2.188, 6.964], [2.188, 6.695, 6.97], [2.182, 10.774, 6.966], [6.552, 8.735, 8.398], [6.666, 4.36, 8.464], [6.462, 0.009, 8.48], [2.366, 13.022, 8.519], [2.013, 4.457, 8.547], [2.175, 8.735, 8.715], [4.415, 4.572, 9.864], [8.725, 12.897, 9.873], [4.645, 9.168, 10.242], [8.434, 8.305, 10.267], [2.197, 2.169, 10.377], [4.58, 12.658, 10.468], [8.509, 4.82, 10.478], [7.646, 10.854, 11.366], [5.419, 6.62, 11.375], [8.355, 2.008, 11.479], [4.764, 2.377, 11.492], [1.843, 6.68, 11.502], [2.47, 10.798, 11.482], [5.091, 10.816, 12.092], [7.974, 6.643, 12.117], [2.239, 2.219, 12.934], [3.638, 13.092, 12.805], [0.682, 4.354, 12.816], [6.53, 8.722, 13.077], [6.701, 3.958, 13.163], [0.784, 12.654, 13.097], [6.399, 0.415, 13.157], [3.731, 8.358, 13.124], [3.551, 4.864, 13.157], [0.57, 9.137, 13.135], [7.056, 11.041, 14.114], [5.964, 6.402, 14.121], [1.231, 6.519, 14.197], [3.077, 10.93, 14.177], [0.1, 2.164, 14.258], [4.346, 2.03, 14.31], [0.696, 11.07, 15.282], [3.624, 6.717, 15.305], [6.61, 2.444, 15.531], [4.905, 4.363, 15.521], [2.048, 8.77, 15.479], [7.902, 0.05, 15.492], [5.073, 9.409, 15.548], [2.16, 0.573, 15.613], [7.996, 5.014, 15.617], [5.017, 12.514, 15.59], [2.115, 3.816, 15.618], [7.897, 8.138, 15.542], [1.472, 6.52, 16.788], [4.38, 2.096, 16.853], [7.269, 10.858, 16.737], [5.758, 6.529, 16.757], [8.749, 2.092, 16.878], [2.781, 10.903, 16.799], [8.006, 6.816, 18.072], [2.223, 2.487, 18.146], [5.064, 11.163, 18.059], [0.637, 9.351, 18.027], [3.576, 5.0, 18.079], [6.474, 0.591, 18.112], [3.567, 8.207, 18.011], [6.495, 3.814, 18.096], [0.617, 12.517, 18.063], [6.343, 8.788, 18.061], [0.524, 4.423, 18.123], [3.405, 0.036, 18.12], [5.801, 6.46, 19.343], [-0.001, 2.121, 19.438], [2.873, 10.838, 19.371], [1.408, 6.505, 19.418], [4.299, 2.035, 19.546], [7.195, 10.866, 19.418], [3.656, 6.886, 20.564], [6.552, 2.479, 20.664], [0.69, 11.181, 20.636], [4.99, 9.356, 20.638], [7.929, 4.994, 20.643], [2.07, 0.566, 20.68], [7.924, 8.226, 20.587], [2.102, 3.812, 20.671], [4.978, 12.53, 20.66], [1.937, 8.788, 20.629], [4.856, 4.413, 20.618], [7.756, 0.041, 20.635], [1.546, 6.467, 22.011], [4.397, 2.221, 22.137], [7.239, 10.901, 22.037], [5.665, 6.42, 22.085], [8.625, 2.03, 22.134], [2.846, 10.835, 22.029]]}}, {"contact_face": "(111)", "contact_strains_percent": [0.8, -3.0], "area_angstrom2": 114.6, "formula": "Al43Ir65Sb46Sc39", "electron_barrier_eV": 0.91, "hole_barrier_eV": 0.66, "interface_energy_J_per_m2": 0.47, "rough_electron_barriers_at_the_semiconductors_upper_and_lower_faces_from_the_field_in_its_middle_eV": [1.04, 0.78], "k_mesh": [4, 2, 1], "largest_force_eV_per_angstrom": 0.06, "relaxation_settled": true, "thickest_mixed_layer_angstrom": 0.7, "contact_atoms": 104, "contact_atoms_over_3.6_angstrom_from_the_semiconductors": 72, "structure_from_the_learned_potential": {"lattice_angstrom": [[-8.74, 0.0, 0.0], [-4.37, -13.11, 0.0], [2.918, 3.152, 37.559]], "species": ["Ir", "Ir", "Ir", "Ir", "Ir", "Ir", "Ir", "Ir", "Ir", "Ir", "Ir", "Ir", "Ir", "Ir", "Ir", "Sc", "Sc", "Sc", "Sc", "Sc", "Ir", "Ir", "Ir", "Ir", "Sc", "Ir", "Sc", "Sc", "Sc", "Sc", "Sb", "Sb", "Sb", "Sb", "Sb", "Sb", "Sb", "Al", "Al", "Al", "Al", "Al", "Al", "Sb", "Sb", "Sb", "Sb", "Sb", "Sb", "Al", "Al", "Al", "Al", "Al", "Al", "Sb", "Sb", "Sb", "Sb", "Sb", "Sb", "Al", "Al", "Al", "Al", "Al", "Al", "Sb", "Sb", "Sb", "Sb", "Sb", "Sb", "Al", "Al", "Al", "Al", "Al", "Al", "Sb", "Sb", "Sb", "Sb", "Sb", "Sb", "Al", "Al", "Al", "Al", "Al", "Al", "Sb", "Sb", "Sb", "Sb", "Sb", "Sb", "Al", "Al", "Al", "Al", "Al", "Al", "Sb", "Sb", "Sb", "Sb", "Sb", "Sb", "Sb", "Al", "Al", "Al", "Al", "Sb", "Sb", "Al", "Al", "Sc", "Sc", "Sc", "Sc", "Ir", "Ir", "Ir", "Ir", "Ir", "Al", "Sc", "Sc", "Sc", "Sc", "Sc", "Ir", "Ir", "Ir", "Ir", "Ir", "Ir", "Ir", "Ir", "Ir", "Ir", "Ir", "Ir", "Ir", "Ir", "Ir", "Sc", "Sc", "Sc", "Sc", "Sc", "Ir", "Ir", "Ir", "Ir", "Ir", "Sc", "Sc", "Sc", "Sc", "Sc", "Ir", "Ir", "Ir", "Ir", "Ir", "Ir", "Ir", "Ir", "Ir", "Ir", "Ir", "Ir", "Ir", "Ir", "Ir", "Sc", "Sc", "Sc", "Sc", "Sc", "Ir", "Ir", "Ir", "Ir", "Ir", "Sc", "Sc", "Sc", "Sc", "Sc"], "cartesian_positions_angstrom": [[-5.755, -12.118, -14.505], [-5.793, -1.553, -14.623], [-3.551, -8.085, -14.602], [-7.84, -10.658, -14.547], [-10.125, -9.445, -14.578], [-1.448, -4.128, -14.68], [-5.802, -6.772, -14.585], [-7.974, -5.455, -14.39], [-7.974, -2.807, -14.423], [-3.558, -2.792, -14.293], [-3.578, -5.464, -14.419], [-3.59, -10.7, -14.294], [-7.977, -8.05, -14.142], [-3.634, -0.169, -14.164], [-7.858, -0.184, -13.995], [-5.746, -4.167, -13.17], [-5.766, -9.313, -13.091], [-1.335, -1.467, -13.063], [-10.146, -6.765, -13.056], [-10.099, -12.0, -12.942], [-11.511, -9.202, -12.322], [-7.128, -11.716, -12.21], [-2.732, -4.251, -12.23], [-6.942, -1.906, -12.09], [-8.685, -4.154, -12.086], [-6.969, -6.548, -12.086], [-4.273, -6.716, -12.036], [-8.699, -9.4, -11.966], [-4.283, -1.65, -11.917], [-4.273, -11.73, -11.867], [-1.744, -2.533, -10.331], [-6.441, -4.378, -10.281], [-6.492, -8.498, -10.227], [-6.529, -0.042, -10.2], [-2.19, -5.526, -9.946], [-6.647, -12.797, -9.95], [-11.004, -8.521, -9.926], [-8.722, -4.347, -8.648], [-4.311, -4.466, -8.549], [-8.653, -8.663, -8.529], [-13.044, -13.101, -8.525], [-4.496, -0.002, -8.436], [-4.477, -8.685, -8.406], [-8.701, -6.499, -6.964], [-8.727, -2.197, -6.984], [-4.409, -6.537, -6.876], [-4.36, -2.242, -6.992], [-8.747, -10.878, -6.979], [-4.37, -10.927, -6.967], [-6.555, -10.925, -5.408], [-6.555, -6.555, -5.408], [-10.925, -10.925, -5.408], [-2.185, -6.555, -5.408], [-2.185, -2.185, -5.408], [-6.555, -2.185, -5.408], [-6.555, -8.74, -3.863], [-6.555, -4.37, -3.863], [-10.925, -8.74, -3.863], [-2.185, -4.37, -3.863], [-6.555, -13.11, -3.863], [-10.925, -13.11, -3.863], [0.0, 0.0, -2.318], [-4.37, -8.74, -2.318], [-4.37, 0.0, -2.318], [-8.74, -8.74, -2.318], [-8.74, -4.37, -2.318], [-4.37, -4.37, -2.318], [-4.37, -10.925, -0.772], [-4.37, -6.555, -0.772], [-8.74, -10.925, -0.772], [-8.74, -6.555, -0.772], [-8.74, -2.185, -0.772], [-4.37, -2.185, -0.772], [-6.555, -2.185, 0.772], [-10.925, -10.925, 0.772], [-2.185, -2.185, 0.772], [-6.555, -10.925, 0.772], [-6.555, -6.555, 0.772], [-10.925, -6.555, 0.772], [-10.925, -13.11, 2.318], [-10.925, -8.74, 2.318], [-6.555, -13.11, 2.318], [-6.555, -8.74, 2.318], [-6.555, -4.37, 2.318], [-2.185, -4.37, 2.318], [-4.37, -4.37, 3.863], [-4.37, 0.0, 3.863], [-8.74, -4.37, 3.863], [0.0, 0.0, 3.863], [-4.37, -8.74, 3.863], [-8.74, -8.74, 3.863], [-4.37, -2.185, 5.408], [-8.74, -10.925, 5.408], [-8.74, -2.185, 5.408], [-4.37, -10.925, 5.408], [-4.37, -6.555, 5.408], [-8.74, -6.555, 5.408], [-2.161, -6.633, 6.896], [-2.188, -2.245, 7.005], [-6.57, -6.557, 6.921], [-6.567, -2.155, 7.059], [-10.933, -10.849, 6.927], [-6.556, -10.926, 6.914], [-2.142, -4.556, 8.483], [-6.634, -13.067, 8.48], [-10.667, -8.717, 8.546], [-6.582, -4.477, 8.552], [-10.965, -12.899, 8.558], [-6.716, -8.753, 8.491], [-4.295, -7.83, 9.947], [-4.327, -4.821, 10.056], [-8.734, -5.277, 10.128], [-8.739, -12.316, 10.126], [-4.47, -12.752, 10.109], [-4.835, -1.997, 10.514], [-9.243, -2.463, 10.496], [-8.667, -8.674, 10.579], [-6.03, -10.391, 10.712], [-6.859, -3.598, 11.941], [-2.481, -0.837, 11.979], [-11.285, -11.301, 12.019], [-2.454, -6.289, 12.06], [-8.203, -10.932, 12.068], [-8.44, -6.587, 12.15], [-4.007, -3.861, 12.318], [-8.367, -0.663, 12.309], [-4.375, -8.911, 12.272], [-6.865, -8.746, 12.623], [-5.418, -6.227, 13.063], [-5.412, -11.42, 13.234], [-9.843, -3.592, 13.109], [-5.462, -0.885, 13.108], [-9.718, -8.825, 13.285], [-7.622, -4.877, 14.191], [-7.612, -12.727, 14.234], [-7.602, -2.258, 14.335], [-3.268, -2.247, 14.376], [-11.966, -10.123, 14.357], [-3.239, -7.506, 14.33], [-3.218, -4.886, 14.649], [-11.956, -12.764, 14.634], [-7.541, -7.441, 14.668], [-7.58, -10.147, 14.724], [-9.755, -11.408, 14.461], [-9.751, -6.228, 14.594], [-1.035, -0.96, 14.602], [-5.41, -3.608, 14.63], [-5.339, -8.83, 14.868], [-9.83, -3.601, 16.143], [-5.444, -0.946, 16.154], [-5.41, -11.411, 16.292], [-9.804, -8.826, 16.354], [-5.41, -6.223, 16.218], [-7.0, -8.752, 16.823], [-2.532, -6.431, 16.686], [-7.085, -3.631, 16.555], [-2.667, -0.794, 16.566], [-11.236, -11.291, 16.63], [-8.371, -6.194, 17.247], [-4.017, -3.586, 17.171], [-8.389, -0.987, 17.144], [-8.361, -11.446, 17.233], [-3.998, -8.823, 17.344], [-6.145, -10.142, 18.843], [-10.553, -7.532, 19.001], [-6.2, -4.919, 18.639], [-1.796, -2.301, 18.54], [-10.509, -12.778, 18.674], [-6.164, -7.511, 18.968], [-1.784, -4.894, 18.67], [-6.207, -2.254, 18.608], [-6.207, -12.753, 18.793], [-10.542, -10.142, 18.856], [-8.344, -8.834, 19.061], [-3.981, -6.167, 18.912], [-8.339, -3.578, 18.976], [-3.967, -1.04, 18.912], [-3.965, -11.516, 18.881], [-8.437, -6.206, 20.413], [-4.125, -3.57, 20.357], [-8.451, -0.975, 20.306], [-8.441, -11.476, 20.402], [-4.075, -8.86, 20.48], [-5.519, -11.438, 21.029], [-9.912, -9.025, 21.133], [-5.546, -5.947, 21.002], [-1.339, -3.493, 20.883], [-5.596, -1.009, 20.919], [-7.052, -8.866, 21.527], [-2.689, -6.191, 21.416], [-7.095, -3.574, 21.426], [-2.684, -0.984, 21.356], [-11.429, -11.502, 21.429]]}, "structure_relaxed_in_r2scan": {"lattice_angstrom": [[-8.74, 0.0, 0.0], [-4.37, -13.11, 0.0], [2.881, 3.216, 37.593]], "species": ["Ir", "Ir", "Ir", "Ir", "Ir", "Ir", "Ir", "Ir", "Ir", "Ir", "Ir", "Ir", "Ir", "Ir", "Ir", "Sc", "Sc", "Sc", "Sc", "Sc", "Ir", "Ir", "Ir", "Ir", "Sc", "Ir", "Sc", "Sc", "Sc", "Sc", "Sb", "Sb", "Sb", "Sb", "Sb", "Sb", "Sb", "Al", "Al", "Al", "Al", "Al", "Al", "Sb", "Sb", "Sb", "Sb", "Sb", "Sb", "Al", "Al", "Al", "Al", "Al", "Al", "Sb", "Sb", "Sb", "Sb", "Sb", "Sb", "Al", "Al", "Al", "Al", "Al", "Al", "Sb", "Sb", "Sb", "Sb", "Sb", "Sb", "Al", "Al", "Al", "Al", "Al", "Al", "Sb", "Sb", "Sb", "Sb", "Sb", "Sb", "Al", "Al", "Al", "Al", "Al", "Al", "Sb", "Sb", "Sb", "Sb", "Sb", "Sb", "Al", "Al", "Al", "Al", "Al", "Al", "Sb", "Sb", "Sb", "Sb", "Sb", "Sb", "Sb", "Al", "Al", "Al", "Al", "Sb", "Sb", "Al", "Al", "Sc", "Sc", "Sc", "Sc", "Ir", "Ir", "Ir", "Ir", "Ir", "Al", "Sc", "Sc", "Sc", "Sc", "Sc", "Ir", "Ir", "Ir", "Ir", "Ir", "Ir", "Ir", "Ir", "Ir", "Ir", "Ir", "Ir", "Ir", "Ir", "Ir", "Sc", "Sc", "Sc", "Sc", "Sc", "Ir", "Ir", "Ir", "Ir", "Ir", "Sc", "Sc", "Sc", "Sc", "Sc", "Ir", "Ir", "Ir", "Ir", "Ir", "Ir", "Ir", "Ir", "Ir", "Ir", "Ir", "Ir", "Ir", "Ir", "Ir", "Sc", "Sc", "Sc", "Sc", "Sc", "Ir", "Ir", "Ir", "Ir", "Ir", "Sc", "Sc", "Sc", "Sc", "Sc"], "cartesian_positions_angstrom": [[-5.749, -12.14, -14.526], [-5.802, -1.637, -14.676], [-3.571, -8.128, -14.564], [-7.833, -10.692, -14.526], [-10.132, -9.453, -14.588], [-1.484, -4.186, -14.74], [-5.848, -6.809, -14.613], [-8.001, -5.49, -14.385], [-7.998, -2.866, -14.409], [-3.55, -2.824, -14.266], [-3.607, -5.517, -14.413], [-3.566, -10.73, -14.282], [-7.972, -8.109, -14.049], [-3.628, -0.21, -14.36], [-7.831, -0.231, -14.014], [-5.756, -4.186, -13.179], [-5.78, -9.386, -13.073], [-1.34, -1.516, -13.123], [-10.16, -6.817, -13.053], [-10.096, -12.062, -12.99], [-11.483, -9.263, -12.3], [-7.175, -11.913, -12.281], [-2.704, -4.296, -12.244], [-6.891, -1.927, -12.072], [-8.722, -4.179, -12.086], [-6.967, -6.497, -12.062], [-4.297, -6.756, -12.061], [-8.682, -9.484, -11.918], [-4.257, -1.613, -11.957], [-4.311, -11.878, -11.905], [-1.791, -2.511, -10.339], [-6.445, -4.305, -10.288], [-6.472, -8.426, -10.205], [-6.499, -0.009, -10.196], [-2.186, -5.565, -9.97], [-6.675, -12.731, -9.932], [-11.018, -8.57, -9.905], [-8.745, -4.312, -8.684], [-4.298, -4.45, -8.583], [-8.638, -8.642, -8.536], [-13.047, -13.096, -8.549], [-4.494, 0.022, -8.405], [-4.491, -8.675, -8.392], [-8.699, -6.471, -6.977], [-8.721, -2.189, -6.99], [-4.406, -6.514, -6.879], [-4.362, -2.241, -6.992], [-8.748, -10.848, -6.965], [-4.372, -10.93, -6.964], [-6.555, -10.925, -5.408], [-6.555, -6.555, -5.408], [-10.925, -10.925, -5.408], [-2.185, -6.555, -5.408], [-2.185, -2.185, -5.408], [-6.555, -2.185, -5.408], [-6.555, -8.74, -3.863], [-6.555, -4.37, -3.863], [-10.925, -8.74, -3.863], [-2.185, -4.37, -3.863], [-6.555, -13.11, -3.863], [-10.925, -13.11, -3.863], [0.0, 0.0, -2.318], [-4.37, -8.74, -2.318], [-4.37, 0.0, -2.318], [-8.74, -8.74, -2.318], [-8.74, -4.37, -2.318], [-4.37, -4.37, -2.318], [-4.37, -10.925, -0.772], [-4.37, -6.555, -0.772], [-8.74, -10.925, -0.772], [-8.74, -6.555, -0.772], [-8.74, -2.185, -0.772], [-4.37, -2.185, -0.772], [-6.555, -2.185, 0.772], [-10.925, -10.925, 0.772], [-2.185, -2.185, 0.772], [-6.555, -10.925, 0.772], [-6.555, -6.555, 0.772], [-10.925, -6.555, 0.772], [-10.925, -13.11, 2.318], [-10.925, -8.74, 2.318], [-6.555, -13.11, 2.318], [-6.555, -8.74, 2.318], [-6.555, -4.37, 2.318], [-2.185, -4.37, 2.318], [-4.37, -4.37, 3.863], [-4.37, 0.0, 3.863], [-8.74, -4.37, 3.863], [0.0, 0.0, 3.863], [-4.37, -8.74, 3.863], [-8.74, -8.74, 3.863], [-4.37, -2.185, 5.408], [-8.74, -10.925, 5.408], [-8.74, -2.185, 5.408], [-4.37, -10.925, 5.408], [-4.37, -6.555, 5.408], [-8.74, -6.555, 5.408], [-2.159, -6.645, 6.897], [-2.187, -2.246, 7.01], [-6.563, -6.56, 6.921], [-6.569, -2.172, 7.072], [-10.931, -10.86, 6.927], [-6.557, -10.936, 6.924], [-2.144, -4.561, 8.481], [-6.639, -13.072, 8.494], [-10.646, -8.73, 8.541], [-6.589, -4.493, 8.57], [-10.964, -12.915, 8.554], [-6.754, -8.75, 8.482], [-4.279, -7.81, 9.962], [-4.32, -4.866, 10.06], [-8.764, -5.263, 10.145], [-8.751, -12.326, 10.133], [-4.465, -12.714, 10.121], [-4.774, -2.05, 10.48], [-9.182, -2.408, 10.462], [-8.672, -8.668, 10.612], [-5.994, -10.338, 10.729], [-6.833, -3.643, 11.92], [-2.467, -0.798, 11.956], [-11.258, -11.284, 12.071], [-2.449, -6.319, 12.114], [-8.193, -10.912, 12.032], [-8.438, -6.568, 12.169], [-4.052, -3.912, 12.32], [-8.413, -0.64, 12.319], [-4.348, -8.9, 12.285], [-6.847, -8.744, 12.658], [-5.407, -6.245, 13.1], [-5.426, -11.411, 13.238], [-9.845, -3.598, 13.068], [-5.458, -0.894, 13.068], [-9.69, -8.819, 13.315], [-7.582, -4.875, 14.182], [-7.606, -12.74, 14.245], [-7.622, -2.272, 14.284], [-3.268, -2.236, 14.288], [-11.94, -10.119, 14.39], [-3.181, -7.51, 14.364], [-3.215, -4.89, 14.644], [-11.921, -12.765, 14.62], [-7.549, -7.461, 14.697], [-7.546, -10.13, 14.728], [-9.729, -11.404, 14.494], [-9.717, -6.168, 14.652], [-1.018, -0.95, 14.638], [-5.389, -3.581, 14.659], [-5.31, -8.803, 14.904], [-9.797, -3.576, 16.137], [-5.42, -0.942, 16.134], [-5.381, -11.38, 16.286], [-9.784, -8.81, 16.389], [-5.399, -6.239, 16.255], [-7.006, -8.771, 16.877], [-2.544, -6.39, 16.719], [-7.037, -3.599, 16.563], [-2.656, -0.85, 16.561], [-11.206, -11.297, 16.661], [-8.372, -6.169, 17.266], [-3.998, -3.583, 17.173], [-8.369, -0.971, 17.137], [-8.351, -11.451, 17.21], [-4.0, -8.81, 17.361], [-6.149, -10.123, 18.891], [-10.586, -7.532, 18.998], [-6.226, -4.91, 18.65], [-1.8, -2.293, 18.574], [-10.513, -12.781, 18.679], [-6.18, -7.479, 18.99], [-1.794, -4.873, 18.678], [-6.233, -2.237, 18.621], [-6.256, -12.729, 18.72], [-10.581, -10.13, 18.901], [-8.371, -8.811, 19.085], [-3.993, -6.13, 18.964], [-8.346, -3.574, 19.019], [-3.977, -1.065, 18.934], [-3.99, -11.549, 18.85], [-8.458, -6.208, 20.422], [-4.118, -3.563, 20.361], [-8.458, -0.981, 20.287], [-8.453, -11.486, 20.378], [-4.111, -8.844, 20.466], [-5.545, -11.522, 20.999], [-9.949, -8.999, 21.166], [-5.565, -5.943, 21.05], [-1.326, -3.518, 20.929], [-5.589, -0.979, 20.936], [-7.094, -8.864, 21.53], [-2.715, -6.174, 21.451], [-7.107, -3.562, 21.451], [-2.702, -0.98, 21.362], [-11.462, -11.513, 21.404]]}}], "notes_on_the_results": {"notes": ["the chemical potentials given are in the middle of the range that the two crystals allow; the search could add or remove atoms at those, as if from a reservoir, and the interface energy includes what that gained; had the two crystals been their only source, with pure elements left over, the same cells would give about 0.9 J/m², or less if those elements reacted in turn", "in 1 of its 2 cells the two crystals have mixed, so the interface isn't abrupt: the barrier there is that of the mixed layer found, and not of the contact's own crystal and face, and the interface energy includes the heat of that reaction, as far as this thin cell and short search let it go"]}, "run_times": ["structure search with the learned potential PET-MAD, 3 runs (175 to 200 atoms): 928 to 1,226 s each on 16 vCPUs (AMD EPYC, Intel Xeon).", "r²SCAN relaxation in our DFT code, 2 runs (193 to 200 atoms): 219 to 273 s each on 60 vCPUs (AMD EPYC).", "r²SCAN single point in our DFT code (200 atoms): 334 s on 60 vCPUs (AMD EPYC).", "r²SCAN single point in our DFT code (193 atoms): 253 s on 60 vCPUs (AMD EPYC)."]}